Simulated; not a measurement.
{"material": "ZrO2 with Ti on 6.25% of the cation sites, as a (001) film at -1% biaxial strain", "wanted": "its permittivity, stiffness and piezoelectric constants", "series": ["Fluorite oxides with 2 Ti on cation sites, in a cell of 32 formula units, as a (001) film at -1% strain: the host changes", "ZrO2 with 2 X on cation sites, in a cell of 32 formula units, as a (001) film at -1% strain: the element X changes", "ZrO2 with 2 Ti on cation sites, in a cell of 32 formula units, as a (001) film: the strain changes"], "method": "Plane-wave PAW DFT in our DFT code, at 0 K, in a neutral periodic cell of 32 formula units, Zr30Ti2O64, with a smooth cutoff centred at 570 eV (510 in HSE06). Structures were searched with the learned potential PET-MAD, and relaxed on the forces of r²SCAN+rVV10. The cations are in one fixed quasi-random arrangement. The search for the tetragonal phase leans against forms in which Hf and Zr lose their eighth bond, so such a form can lie lower. The film is a bulk cell with no surfaces, whose plane is held at this strain from the same composition's stress-free polar phase (positive is tensile). It can stretch and shear out of that plane. The other phases are clamped to that plane, each in the lowest of the orientations that fit it best. One that wasn't found may last in an orientation that fits less well. Values in r²SCAN, PBEsol and LDA are each relaxed again in that functional, on its own lattice. Gaps are between the last filled and the first empty level on four k-points that include Γ, after a search for lower electronic states, and HSE06's are on the r²SCAN+rVV10 structures. Optical permittivities and Born charges are by perturbation theory, on k-points that our DFT code refines. The ions' harmonic response, the stiffness and the Berry phases are by finite differences on the k-point (¼, ¼, ¼).", "definitions": "Permittivities are relative and at fixed strain, stiffnesses are at fixed field, and piezoelectric constants are the proper ones. All are those of one domain, with no part from moving walls, hopping defects or a change of phase. Axes 1, 2 and 3 are x, y and z, which lie along or near each cell's a, b and c. In the polar phase a is the long axis, and c points along the polarisation as counted from the fluorite structure. The tetragonal phase has a cell like the fluorite's, and its fourfold axis is that of its largest shift, which is usually a. d33f is along the normal of the film, with the plane across it clamped. A mean is a third of the trace. Stiffnesses are the slopes of the stress in the strained state, and C13 is that of σ3. The effective polar frequency is that at which one vibration with all the Born charges' strength would give the ions' part of the permittivity. The shifts are means along axis 3, for a field or a strain along it, and linearity is tested only there. Coordinations are Hoppe's effective ones.", "known_errors": ["Mean errors of r²SCAN+rVV10 against measurements at room temperature, with marks that were set beforehand: monoclinic and polar fluorites' static permittivity, 17% on 4 values (mark 25%); bulk yttria-stabilised zirconia's static permittivity, 21% on 4 values (mark 20%) and 44% on 1 change with doping, which misses; doped tetragonal and cubic films' static permittivity, 41% on 6 values (mark 25%), which misses; yttria-stabilised zirconia's optical permittivity, 9% on 1 value (mark 10%).", "For HfO2 and its alloys alone, the sizes were off by these amounts: static permittivity −31 to +145% (8 values).", "For ZrO2 and its alloys alone, the sizes were off by these amounts: static permittivity −11 to +27% (6 values); optical permittivity +9% (1 value).", "Laboratories differ by up to about half on these permittivities. Stiffnesses, piezoelectric constants, strained films and uncompensated vacancies weren't checked against measurements.", "Against denser k-meshes, in one or two doped cells, the semilocal permittivities, stiffnesses and e33 moved by 0.2% at most, and the shears' e by under 2%, but the one k-point splits tetragonal HfO2's two equal principal values by up to 6%.", "In 16 polar cells VASP, along our DFT code's patterns of shifts, differed on average by 2.9% in the ions' part of ε33, 3.7% in e33 and 0.6% in C33.", "In 3 doped hafnias, the standard deviation between two or three quasi-random arrangements was 0 to 2% in the monoclinic phase's mean static permittivity, 1 to 5% in the polar one's, 18 to 39% in the tetragonal one's and 7 to 43% in e33.", "In 5 doped zirconias, the standard deviation between two or three quasi-random arrangements was 0 to 1% in the monoclinic phase's mean static permittivity, 1 to 10% in the polar one's, 2 to 7% in the tetragonal one's and 3 to 32% in e33."], "phases": {"polar orthorhombic (Pca2₁)": {"mean_static_permittivity": {"r²SCAN+rVV10": 26.3, "r²SCAN": 27.6, "PBEsol": 27.5, "LDA": 25.4}, "static_permittivity_normal_to_the_film": {"r²SCAN+rVV10": 28.7, "r²SCAN": 30.7, "PBEsol": 29.1, "LDA": 26.7}, "static_permittivity_11_22_33": {"r²SCAN+rVV10": [22.2, 27.9, 28.7], "r²SCAN": [22.9, 29.3, 30.7], "PBEsol": [23.5, 29.9, 29.1], "LDA": [21.9, 27.6, 26.7]}, "mean_optical_permittivity": {"r²SCAN+rVV10": 5.18, "r²SCAN": 5.15, "PBEsol": 5.66, "LDA": 5.64}, "e33_C_per_m2": {"r²SCAN+rVV10": -1.53, "r²SCAN": -1.6, "PBEsol": -1.38, "LDA": -1.54}, "e31_C_per_m2": {"r²SCAN+rVV10": -1.86, "r²SCAN": -2.53, "PBEsol": -1.65, "LDA": -1.15}, "e32_C_per_m2": {"r²SCAN+rVV10": -2.26, "r²SCAN": -2.47, "PBEsol": -2.08, "LDA": -1.91}, "e15_C_per_m2": {"r²SCAN+rVV10": -0.28, "r²SCAN": -0.4, "PBEsol": -0.27, "LDA": -0.17}, "e24_C_per_m2": {"r²SCAN+rVV10": 0.82, "r²SCAN": 0.75, "PBEsol": 0.88, "LDA": 0.9}, "d33f_pm_per_V": {"r²SCAN+rVV10": -4.02, "r²SCAN": -4.26, "PBEsol": -3.73, "LDA": -3.98}, "C11_C22_C33_GPa": {"r²SCAN+rVV10": [390, 384, 384], "r²SCAN": [345, 377, 381], "PBEsol": [382, 373, 373], "LDA": [425, 395, 388]}, "C23_C13_C12_GPa": {"r²SCAN+rVV10": [129, 110, 157], "r²SCAN": [122, 90, 133], "PBEsol": [129, 114, 158], "LDA": [139, 134, 183]}, "C44_C55_C66_GPa": {"r²SCAN+rVV10": [87, 90, 133], "r²SCAN": [85, 80, 126], "PBEsol": [81, 85, 127], "LDA": [86, 95, 138]}, "gap_eV": {"r²SCAN+rVV10": 3.43, "r²SCAN": 3.42, "PBEsol": 3.04, "LDA": 3.06, "HSE06": 4.71}, "lattice_constants_A": {"r²SCAN+rVV10": [5.212, 4.99, 5.098], "r²SCAN": [5.235, 5.002, 5.11], "PBEsol": [5.196, 4.98, 5.087], "LDA": [5.149, 4.945, 5.048]}, "what_explains_them_in_r²SCAN+rVV10": {"angles_deg": [90.2, 90.0, 90.0], "volume_per_cation_site_A3": 33.14, "density_g_per_cm3": 6.038, "by_element": {"Ti": {"coordination": 6.1, "bond_A": 2.019, "bader_charge_e": 2.36, "mean_born_charge_e": 5.28, "shift_against_O_pm_per_MV_per_cm": 1.2, "shift_against_O_pm_per_percent_of_strain": -1.5}, "Zr": {"coordination": 6.8, "bond_A": 2.137, "bader_charge_e": 2.69, "mean_born_charge_e": 5.4, "shift_against_O_pm_per_MV_per_cm": 0.92, "shift_against_O_pm_per_percent_of_strain": -1.11}, "O": {"coordination": 3.4, "bond_A": 2.126, "bader_charge_e": -1.33, "mean_born_charge_e": -2.7}}, "mean_stress_in_the_plane_GPa": -4.4, "anions'_mean_polar_shift_A": 0.294, "effective_polar_frequency_per_cm": 305, "ions'_part_of_the_permittivity_33": {"linear": 23.6, "between fields of ±1 MV/cm": 23.6}, "with_the_ions_clamped": {"e33_C_per_m2": 0.69, "C33_GPa": 432}, "ions'_part_of_e33_C_per_m2": {"linear": -2.22, "between strains of ±0.5%": -2.23}}}, "tetragonal (P4₂/nmc)": {"orientation": "It has its fourfold axis in the film's plane.", "mean_static_permittivity": {"r²SCAN+rVV10": 46.7, "r²SCAN": 51.3, "PBEsol": 50.7, "LDA": 41.8}, "static_permittivity_normal_to_the_film": {"r²SCAN+rVV10": 64.6, "r²SCAN": 73.7, "PBEsol": 69.9, "LDA": 52.8}, "static_permittivity's_principal_values": {"r²SCAN+rVV10": [18.6, 53.8, 67.8], "r²SCAN": [18.4, 54.2, 81.4], "PBEsol": [20.0, 58.6, 73.4], "LDA": [20.9, 49.2, 55.1]}, "mean_optical_permittivity": {"r²SCAN+rVV10": 5.16, "r²SCAN": 5.13, "PBEsol": 5.65, "LDA": 5.66}, "gap_eV": {"r²SCAN+rVV10": 3.87, "r²SCAN": 3.89, "PBEsol": 3.45, "LDA": 3.42, "HSE06": 5.14}, "lattice_constants_A": {"r²SCAN+rVV10": [5.212, 4.99, 5.095], "r²SCAN": [5.235, 5.002, 5.108], "PBEsol": [5.196, 4.98, 5.082], "LDA": [5.149, 4.945, 5.04]}, "share_of_Hf_and_Zr_with_eight_bonds_of_those_that_vacancies_allow": {"r²SCAN+rVV10": 1.0, "r²SCAN": 0.93, "PBEsol": 1.0, "LDA": 1.0}, "what_explains_them_in_r²SCAN+rVV10": {"angles_deg": [90.6, 89.7, 90.0], "volume_per_cation_site_A3": 33.12, "density_g_per_cm3": 6.041, "by_element": {"Ti": {"coordination": 4.3, "bond_A": 1.897, "bader_charge_e": 2.33, "mean_born_charge_e": 5.16, "shift_against_O_pm_per_MV_per_cm": 2.13}, "Zr": {"coordination": 6.6, "bond_A": 2.142, "bader_charge_e": 2.7, "mean_born_charge_e": 5.47, "shift_against_O_pm_per_MV_per_cm": 2.34}, "O": {"coordination": 3.2, "bond_A": 2.122, "bader_charge_e": -1.34, "mean_born_charge_e": -2.72}}, "mean_stress_in_the_plane_GPa": -3.8, "anions'_mean_tetragonal_shift_along_a_b_c_A": [0.28, 0.0, 0.05], "effective_polar_frequency_per_cm": 218, "ions'_part_of_the_permittivity_33": {"linear": 59.2, "between fields of ±1 MV/cm": 59.2}}}, "monoclinic (P2₁/c)": {"orientation": "It has its long axis (when stress-free) along the film's normal and its twofold axis in the film's plane.", "mean_static_permittivity": {"r²SCAN+rVV10": 20.6, "r²SCAN": 21.0, "PBEsol": 21.3, "LDA": 20.1}, "static_permittivity_normal_to_the_film": {"r²SCAN+rVV10": 16.9, "r²SCAN": 17.2, "PBEsol": 17.4, "LDA": 16.4}, "static_permittivity's_principal_values": {"r²SCAN+rVV10": [16.4, 22.2, 23.1], "r²SCAN": [16.7, 22.9, 23.5], "PBEsol": [17.0, 22.8, 24.0], "LDA": [16.1, 21.3, 22.7]}, "mean_optical_permittivity": {"r²SCAN+rVV10": 5.03, "r²SCAN": 4.99, "PBEsol": 5.46, "LDA": 5.46}, "gap_eV": {"r²SCAN+rVV10": 3.55, "r²SCAN": 3.52, "PBEsol": 3.12, "LDA": 3.14, "HSE06": 4.78}, "lattice_constants_A": {"r²SCAN+rVV10": [5.212, 4.99, 5.294], "r²SCAN": [5.235, 5.002, 5.327], "PBEsol": [5.196, 4.98, 5.307], "LDA": [5.149, 4.945, 5.258]}, "what_explains_them_in_r²SCAN+rVV10": {"angles_deg": [98.2, 90.0, 90.0], "volume_per_cation_site_A3": 34.07, "density_g_per_cm3": 5.874, "by_element": {"Ti": {"coordination": 5.9, "bond_A": 2.009, "bader_charge_e": 2.35, "mean_born_charge_e": 5.21, "shift_against_O_pm_per_MV_per_cm": 0.66}, "Zr": {"coordination": 6.7, "bond_A": 2.131, "bader_charge_e": 2.68, "mean_born_charge_e": 5.33, "shift_against_O_pm_per_MV_per_cm": 0.46}, "O": {"coordination": 3.4, "bond_A": 2.122, "bader_charge_e": -1.33, "mean_born_charge_e": -2.66}}, "mean_stress_in_the_plane_GPa": -4.5, "effective_polar_frequency_per_cm": 351, "ions'_part_of_the_permittivity_33": {"linear": 12.1, "between fields of ±1 MV/cm": 12.1}}}}, "changes": {"from": "ZrO2 with Ti on 6.25% of the cation sites, as a (001) film at 0% biaxial strain", "the polar phase's static permittivity normal to the film": {"r²SCAN+rVV10": -1.9, "r²SCAN": -0.9, "PBEsol": -1.9, "LDA": -0.9, "methods_agree_on_the_sign": "yes"}, "the polar phase's e33, in C/m²": {"r²SCAN+rVV10": 0.64, "r²SCAN": 0.34, "PBEsol": 0.6, "LDA": 0.4, "methods_agree_on_the_sign": "yes"}, "the polar phase's d33 with its plane clamped, in pm/V": {"r²SCAN+rVV10": 2.09, "r²SCAN": 1.18, "PBEsol": 1.99, "LDA": 1.31, "methods_agree_on_the_sign": "yes"}, "the tetragonal phase's static permittivity normal to the film, with its fourfold axis in the film's plane": {"r²SCAN+rVV10": -4.5, "r²SCAN": -1.1, "PBEsol": -2.1, "LDA": -9.0, "methods_agree_on_the_sign": "yes"}, "the monoclinic phase's static permittivity normal to the film, with its long axis (when stress-free) along the film's normal and its twofold axis in the film's plane": {"r²SCAN+rVV10": -0.3, "r²SCAN": -0.5, "PBEsol": -0.4, "LDA": -0.3, "methods_agree_on_the_sign": "yes"}}, "r²SCAN+rVV10_structure_of_the_polar_phase": {"cell_A": [[10.423, 0.0, 0.0], [0.0, 9.98, 0.0], [-0.003, -0.043, 10.196]], "fractional_positions": {"Ti": "0.9809 0.9948 0.9995; 0.7691 0.4952 0.7481", "Zr": "0.9838 0.9908 0.5003; 0.0141 0.7609 0.7528; 0.0155 0.7603 0.2485; 0.9821 0.4901 0.9970; 0.9841 0.4919 0.5023; 0.0122 0.2578 0.7492; 0.0152 0.2577 0.2503; 0.7668 0.9897 0.7523; 0.7671 0.9923 0.2471; 0.7374 0.7577 0.9995; 0.7350 0.7580 0.5000; 0.7667 0.4901 0.2512; 0.7344 0.2593 0.9977; 0.7357 0.2620 0.5041; 0.4856 0.9892 0.9989; 0.4854 0.9915 0.5002; 0.5146 0.7559 0.7474; 0.5162 0.7581 0.2501; 0.4847 0.4899 0.0006; 0.4848 0.4910 0.5011; 0.5172 0.2614 0.7512; 0.5168 0.2585 0.2512; 0.2650 0.9913 0.7518; 0.2656 0.9896 0.2499; 0.2319 0.7608 0.0016; 0.2339 0.7591 0.5006; 0.2641 0.4910 0.7507; 0.2651 0.4899 0.2485; 0.2343 0.2551 0.9975; 0.2348 0.2590 0.5001", "O": "0.8674 0.8538 0.8743; 0.8824 0.8546 0.6239; 0.8667 0.8548 0.3723; 0.8886 0.8598 0.1189; 0.9297 0.5867 0.8140; 0.8126 0.5874 0.5757; 0.9333 0.5903 0.3219; 0.8169 0.5899 0.0719; 0.8602 0.3608 0.8688; 0.8820 0.3575 0.6256; 0.8687 0.3536 0.3744; 0.8835 0.3517 0.1215; 0.9361 0.0882 0.8277; 0.8179 0.0918 0.5740; 0.9349 0.0887 0.3194; 0.8200 0.0853 0.0618; 0.6177 0.8876 0.8730; 0.6336 0.8962 0.6243; 0.6183 0.8960 0.3735; 0.6353 0.8932 0.1231; 0.6877 0.6474 0.8114; 0.5630 0.6648 0.5631; 0.6846 0.6601 0.3180; 0.5666 0.6609 0.0655; 0.6170 0.3944 0.8760; 0.6376 0.4017 0.6314; 0.6188 0.3956 0.3776; 0.6332 0.3949 0.1259; 0.6833 0.1582 0.8191; 0.5661 0.1651 0.5671; 0.6868 0.1618 0.3182; 0.5682 0.1585 0.0695; 0.3656 0.8536 0.8743; 0.3826 0.8548 0.6252; 0.3681 0.8538 0.3750; 0.3838 0.8541 0.1245; 0.4340 0.5878 0.8170; 0.3148 0.5889 0.5688; 0.4348 0.5871 0.3167; 0.3143 0.5881 0.0672; 0.3657 0.3544 0.8749; 0.3832 0.3551 0.6252; 0.3677 0.3545 0.3749; 0.3830 0.3524 0.1242; 0.4356 0.0886 0.8184; 0.3153 0.0881 0.5670; 0.4353 0.0883 0.3179; 0.3162 0.0870 0.0665; 0.1114 0.9010 0.8811; 0.1316 0.8959 0.6273; 0.1178 0.8957 0.3759; 0.1322 0.8947 0.1258; 0.1815 0.6626 0.8188; 0.0646 0.6626 0.5686; 0.1845 0.6613 0.3171; 0.0652 0.6576 0.0686; 0.1143 0.3939 0.8734; 0.1324 0.3957 0.6243; 0.1170 0.3956 0.3740; 0.1318 0.3881 0.1223; 0.1856 0.1641 0.8130; 0.0647 0.1620 0.5670; 0.1847 0.1616 0.3153; 0.0627 0.1463 0.0625"}}, "run_times": ["one phase's search with PET-MAD, and its r²SCAN+rVV10 relaxations in our DFT code, 3 runs (96 atoms): 182 to 256 s each on 4 vCPUs (AMD EPYC).", "one phase's search with PET-MAD, and its r²SCAN+rVV10 relaxations in our DFT code, 3 runs (96 atoms): 153 to 259 s each on 8 vCPUs (AMD EPYC).", "one phase's r²SCAN+rVV10 relaxations in our DFT code as a clamped film, with starts and steps from PET-MAD, 3 runs (96 atoms): 159 to 626 s each on 8 vCPUs (AMD EPYC, Intel Xeon).", "r²SCAN+rVV10 relaxations and responses to fields and strains, for 3 phases, in our DFT code (96 atoms): 4,001 s on 16 vCPUs (Intel Xeon).", "the phases relaxed again in r²SCAN, in our DFT code, with steps from PET-MAD (96 atoms): 431 s on 8 vCPUs (Intel Xeon).", "r²SCAN relaxations and responses to fields and strains, for 3 phases, in our DFT code (96 atoms): 1,719 s on 16 vCPUs (Intel Xeon).", "the phases relaxed again in PBEsol, in our DFT code, with steps from PET-MAD (96 atoms): 333 s on 8 vCPUs (Intel Xeon).", "PBEsol relaxations and responses to fields and strains, for 3 phases, in our DFT code (96 atoms): 1,266 s on 16 vCPUs (Intel Xeon 6975P-C).", "the phases relaxed again in LDA, in our DFT code, with steps from PET-MAD (96 atoms): 365 s on 8 vCPUs (Intel Xeon).", "LDA relaxations and responses to fields and strains, for 3 phases, in our DFT code (96 atoms): 637 s on 16 vCPUs (AMD EPYC).", "HSE06 single points in our DFT code, with a search for lower electronic states (96 atoms): 501 s on 16 vCPUs (AMD EPYC)."]}